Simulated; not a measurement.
{"formula": "SnSi(PO4)2", "space_group": "C2/m", "property": "orbital make-up of the electronic states", "method": {"name": "r²SCAN, with Löwdin's projections of the states", "program": "our DFT code", "known_error": "In our tests on 61 crystals, our DFT code and VASP agreed within 0.05 eV on a centre and 1 point on a share nine times in ten, but another choice of orbitals often changes a share by 10 to 60% of itself, and typically moves a centre by 0.1 eV, or by 0.3 for an early metal's d and 0.7 for a metal's p."}, "notes": ["Our DFT code projects the states on free atoms' orbitals, made orthogonal by Löwdin's method, and our own script averages over energy, so counts and shares are approximate.", "A shell's centre is the mean energy of the middle 80% of its filled states, over all its element's atoms, and its marks are the means around their 10% and 90% points. Its count includes its share of the bonds, so a formally empty shell has one too.", "What a shell has below the lowest energy that is counted, as in the 2s bands of N, O and F, is left out, so its count can be short.", "Energies are from the valence-band top, and states are counted down to −12 eV, or −17 for Sn 5s. A shell may have gaps between its marks, so its centre is a mean and needn't be a level. Weight in a distant band can pull a mark far out, and the centre too.", "The shares of the highest filled and the lowest empty state are means over any states that are degenerate with them. Those within 0.3 eV can differ, since a flatter band nearby can outweigh that state.", "The rest of the states lies in shells that aren't named, such as most elements' outer s, or in no orbital, as between the atoms.", "These states are calculated without spin–orbit coupling, which would split Sn 5p.", "The remaining notes are on the crystal's structure and ground state.", "The gap in r²SCAN is typically 20 to 30% too narrow, by our tests."], "values": {"filled_shells": {"Sn 5s": {"electrons_per_atom": 1.9, "centre_eV": -3.11, "lower_mark_eV": -6.4, "upper_mark_eV": -0.1}, "Sn 5p": {"electrons_per_atom": 0.8, "centre_eV": -3.8, "lower_mark_eV": -5.9, "upper_mark_eV": -1.9}, "Si 3p": {"electrons_per_atom": 1.0, "centre_eV": -7.65, "lower_mark_eV": -9.6, "upper_mark_eV": -4.1}, "P 3p": {"electrons_per_atom": 1.1, "centre_eV": -5.96, "lower_mark_eV": -8.7, "upper_mark_eV": -2.9}, "O 2p": {"electrons_per_atom": 5.1, "centre_eV": -3.54, "lower_mark_eV": -8.0, "upper_mark_eV": -1.0}}, "shares_within_0.3_eV_of_the_valence_band_top_percent": {"O 2p": 57, "Sn 5s": 38, "P 3p": 1, "the rest": 4}, "shares_within_0.3_eV_of_the_conduction_band_bottom_percent": {"Sn 5p": 80, "O 2p": 8, "Si 3p": 1, "P 3p": 1, "the rest": 10}, "shares_of_the_highest_filled_state_percent": {"O 2p": 55, "Sn 5s": 40, "P 3p": 1, "the rest": 3}, "shares_of_the_lowest_empty_state_percent": {"Sn 5p": 77, "O 2p": 8, "Si 3p": 2, "P 3p": 1, "the rest": 12}}, "structure": {"cell": {"a": 7.768, "b": 4.988, "c": 7.259, "beta": 93.33}, "sites": [["Sn", "2a", 0, 0, 0], ["Si", "2c", 0, 0, 0.5], ["P", "4i", 0.3625, 0, 0.7018], ["O", "4i", 0.2191, 0, 0.5504], ["O", "4i", 0.3076, 0, 0.8981], ["O", "8j", 0.0237, 0.2477, 0.3245]], "relaxed_in": "r²SCAN", "starting_structure": "a calculated one from the Alexandria database"}, "ground_state": {"method": "r²SCAN", "program": "our DFT code", "energy_above_hull_meV_per_atom": 48, "magnetic_order": "none"}, "run_times": {"this_property": ["Our DFT code, r²SCAN single point with density of states (12 atoms, 144 k-points, 1,352-point k-mesh for the density of states): 21 s on 16 vCPUs (AMD EPYC)."]}}